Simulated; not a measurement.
{"formula": "Sc4GaC2As", "space_group": "P-6m2", "property": "Bader charges", "method": {"name": "r²SCAN, with Bader's analysis of the density", "program": "our DFT code", "known_error": "In our tests on over 100 crystals, our DFT code's and VASP's mean charges of an element differed by 0.01 e in the median, and by about 0.3 e at most, in perchlorates, where our DFT code's match a calculation with all the electrons."}, "notes": ["A Bader charge is not an oxidation state: in a salt it's usually smaller, and in an alloy it also counts how the atoms share the space.", "Our own script averages the atoms' charges, and gives any maximum of the density on a bond between two like atoms of a non-metal or metalloid to those atoms.", "Electrons between the atoms, as in an electride, count as an atom's unless the density has a maximum there."], "values": {"mean_charges_e": {"Sc": 1.67, "Ga": -1.12, "C": -2.19, "As": -1.18}, "mean_basin_volumes_Å3": {"Sc": 10.5, "Ga": 30.2, "C": 17.6, "As": 26.6}}, "structure": {"cell": {"a": 3.337, "c": 13.903}, "sites": [["Sc", "2g", 0, 0, 0.3492], ["Sc", "2h", "1/3", "2/3", 0.1718], ["Ga", "1a", 0, 0, 0], ["C", "2i", "2/3", "1/3", 0.2614], ["As", "1d", "1/3", "2/3", 0.5]], "relaxed_in": "r²SCAN", "starting_structure": "a calculated one from the Open Quantum Materials Database"}, "ground_state": {"method": "r²SCAN", "program": "our DFT code", "energy_above_hull_meV_per_atom": 105, "magnetic_order": "none"}, "run_times": {"this_property": ["Our DFT code, r²SCAN single point with Bader charges (8 atoms, 900 k-points): 33 s on 4 vCPUs (Intel Xeon)."]}}